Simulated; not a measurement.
{"formula": "Sc2RuZnC", "space_group": "P4/mmm", "property": "Mössbauer parameters", "of": {"nucleus": "99Ru"}, "method": {"name": "r²SCAN", "program": "dft", "known_error": "In our tests its isomer shifts missed 11 measured ones by 0.06 mm/s on average, of a range of 1.9."}, "notes": ["The parameters are for atoms at rest. Velocities are for the γ ray of 89.4 keV. The coupling is eQVzz, for the excited level's tabulated quadrupole moment Q of +231 mb (Stone, IAEA, INDC(NDS)-0833, 2021).", "The isomer shift is against Ru metal, from the density at the nucleus by a straight line that is fitted to the measured shifts of 11 sites. Four of those are complex ions, which we calculated in salts of our own choice. We haven't compared this nucleus's calculated couplings with measured ones."], "structure": {"cell": {"a": 4.54, "c": 3.852}, "sites": [["Sc", "2e", 0, 0.5, 0.5], ["Ru", "1a", 0, 0, 0], ["Zn", "1c", 0.5, 0.5, 0], ["C", "1b", 0, 0, 0.5]], "relaxed_in": "r²SCAN", "starting_structure": "a calculated one from the Alexandria database"}, "values": {"sites": {"Ru": {"isomer_shift_mm_per_s": -0.01, "quadrupole_coupling_mm_per_s": -1.84, "Vzz_1e21_V_per_m2": -23.8, "asymmetry": 0, "Vzz_axis": "along c (towards a neighbouring C)"}}}, "ground_state": {"method": "r²SCAN", "program": "dft", "energy_above_hull_meV_per_atom": 29, "magnetic_order": "none"}, "notes_on_the_results": {"notes": ["By Löwdin's projections, Ru's d orbitals hold 7.27 electrons, and dxy + dx²−y² − (dxz + dyz)/2 − dz² is +0.58, with z along the axis of Vzz. These counts move charge from anions to cations, so they compare only between sites with like neighbours, and to about 0.03 electron. A positive imbalance makes Vzz more positive, but uneven p orbitals, which aren't counted, often outweigh it."]}, "run_times": {"this_property": ["r²SCAN single point with electric field gradients, 2 runs (5 atoms): 16 s (2,200 k-points) and 17 s (4,950 k-points) on 4 vCPUs (AMD EPYC).", "r²SCAN single point (5 atoms, 1,134 k-points): 11 s on 4 vCPUs (AMD EPYC).", "Together these used 2.9 vCPU-minutes."]}}